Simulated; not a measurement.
{"property": "core-level binding energies and their shifts (XPS)", "surface": "hydroxylated monoclinic HfO₂(-111), with 2.3 terminal OH, 2.3 bridging OH and 2.3 H₂O per nm²", "species": "HfCl4 (hafnium tetrachloride), adsorbed whole. Its Hf is bonded to 2 O of the surface; 1 of its Cl is bonded to 1 Hf of the surface. It accepts 3 hydrogen bonds. Within the slab 1 O–H bond opened and 1 O–H bond formed.", "structure_from": "r²SCAN+rVV10 in our DFT code relaxed it, after a search with a learned potential. It's the lowest structure found in which the adsorbate stays whole, and its reactions, which may lead lower, weren't searched for. In that functional it lies at -2.85 eV from the clean slab and the free adsorbate.", "series": ["Core levels after adsorption of compounds of Hf on hydroxylated monoclinic HfO₂(-111), with 2.3 terminal OH, 2.3 bridging OH and 2.3 H₂O per nm², changing the ligands", "Core levels after adsorption of the compounds MCl4 on hydroxylated monoclinic HfO₂(-111), with 2.3 terminal OH, 2.3 bridging OH and 2.3 H₂O per nm², changing the central atom M", "Core levels after adsorption of HfCl4 on monoclinic HfO₂(-111), changing how the surface is ended"], "slab": "The slab was cut from the bulk crystal, with 3 trilayers, of which the lowest is held. Water was partly split on it, at places that were sought with the learned potential PET-MAD and ranked in r²SCAN+rVV10. Its back has the same ending, which is held too. Here its cell has 24 H, 84 O, 37 Hf and 4 Cl in all, on 1.31 nm², which makes 0.76 of the added species per nm².", "definition": "A binding energy is the energy that takes one electron out of that atom's core shell, with the other electrons relaxed and the nuclei held, as in the main line of an X-ray photoelectron spectrum (XPS). It counts from the clean face's vacuum level, with the substrate's own lines held where they are on the clean face, as spectra are aligned in practice. A measured spectrum counts from the sample's Fermi level, and so lies several eV lower, so it's the distances between the lines here, the substrate's included, that compare with one. A shift is this line less the other, so that a positive one is a higher binding energy. Its initial-state part is the change in the depth of the shell's Kohn–Sham level without a hole, and its final-state part is the rest, which is negative where the hole is better screened. Satellites, multiplets and vibrations are left out.", "method": "Plane-wave PAW DFT in VASP 6.6.1, in r²SCAN, HSE06 and PBEsol, all on that one structure, with a cutoff of 450 eV, real-space projectors, Gaussian smearing of 0.05 eV, the Γ point, and the Coulomb kernel cut off across the vacuum. The PAW files are H, O, Hf_sv_GW and Cl_GW. Each energy is the difference of two self-consistent total energies, with and without the hole (ΔSCF). The hole is spherical and has no spin, and the rest of the core is frozen. The runs have no spin. The electron leaves the slab. Our own classical correction turns the thin slab, with a hole in every cell, into a thick solid with one hole. It treats the hole as a charge in a layered dielectric (after Komsa and Pasquarello, Phys. Rev. Lett. 110, 095505, 2013), whose permittivity is the slab's own answer to a field in r²SCAN. With a hole the bands' fillings are held, with few or no empty bands, so VASP's warnings of too few bands and of their order are expected. The energy is minimised until a step gains under 3 meV, or for at most 16 steps (twice, if those still gain over 30), in PBEsol from the ground state's orbitals, and then in each other functional from the last one's. That aims at the state which grows out of the ground state, though where the hole pulls an empty level down, electrons can drift into it. Charges are Bader's, from critic2, and count the hole's own. They're only a rough guide to a shift, since a hole makes its atom's basin swell, and the border between two atoms of one element moves easily. So a species' gain of Bader electrons overstates what the hole draws from the slab, most of all where its atom is bonded to the surface. A bond here is a distance within about 0.4 Å of the sum of two covalent radii.", "scale": "The calculation gives only differences, so each functional is made to match one measured line of each element, which no shift depends on: Hf 4f7/2 at 14.2 eV from the Fermi level in hafnium (as given by the X-Ray Data Booklet), with HSE06 made to match r²SCAN on HfCl4 gas instead; Cl 2p3/2 at 207.39 eV in HCl gas (as given by Beach, 1985); O 1s at 539.9 eV in H2O gas (as given by Ozaki et al., 2016). ", "known_errors": "Our lab check was on OH, water and small molecules on oxides, half of them on TiO₂. r²SCAN missed 14 measured shifts between two lines of one element in one sample by 0.30 eV on average, or 11% of their mean size (HSE06 by 0.31 eV and PBEsol by 0.29 eV), and by 1.1 at most, and had the right sign in 14 of the 14 of 0.2 eV or more. It missed 4 distances between lines of unlike elements by 0.34 eV on average, or 0.16% (HSE06 by 0.26 eV and PBEsol by 0.53 eV), and by 0.5 at most. That met our own marks. It had no case like this one, with such a species on this sort of substrate, so these values' errors may be larger. A transition metal's own line in a compound is less sure: r²SCAN missed 6 measured shifts of Ti, Cr, Fe and Co between gases by 0.45 eV on average, or 18% (HSE06 by 0.30 eV). The scale of Hf is set in a metallic crystal, and carries over to other materials less well. On such scales r²SCAN's binding energies of gases were off from measurements by -0.1 to +0.1 eV for Sn, -1.2 to -0.3 eV for Ti, -1.1 to -0.3 eV for Cr, +0.3 to +0.4 eV for Fe and +0.2 to +0.9 eV for Co (at most 0.3%), and no other element was tested. A distance between such a line and another element's has that error too, and shifts between like compounds should be surer. On the molecules by which we chose the PAW files, r²SCAN's shifts differed on average from those of all-electron PySCF, whose whole core relaxes, by 0.04 eV for Hf (2%; 3 molecules; 0.25 eV in the final-state part alone), 0.09 eV for Cl (3%; 7 molecules; 0.03 eV in the final-state part alone) and 0.03 eV for O (2%; 8 molecules; 0.05 eV in the final-state part alone). In tests on a few insulators and semiconductors, a line moved by 0.03 eV on average and 0.16 at most with the holes twice as far apart, at the same coverage (21 holes, in PBEsol); by 0.03 eV on average and 0.10 at most with a thicker slab (9 holes, in PBEsol); by 0.01 eV on average and 0.08 at most with a finer k-mesh (15 holes, in PBEsol); by 0.03 eV on average and 0.13 at most with a cutoff of 600 eV and exact projectors (9 holes, in r²SCAN). Between our thin slabs of one compound, the distance of the substrate's own lines from each other varies by up to about 0.4 eV (0.7 in SrTiO₃). No shift of a surface species from a free molecule was checked against measurements, and such a one also has the error of the face's vacuum level. The lines are for this coverage, and include the field of the species in the other cells. In three PBEsol tests outside metals, a quarter of the coverage moved a line by 0.14 to 0.37 eV, or 14 to 27% of the species' change to the vacuum level. A line also depends on its structure: bonds 0.02 Å shorter moved one molecule's Hf 4f by 0.22 eV.", "substrate": {"about": "Its own lines are of a hole on one atom near the clean slab's middle, which is only 5 Å under its outermost atoms, moved by their initial-state shifts to the mean of that element's atoms there.", "binding_energy_eV": {"Hf 4f7/2": {"r²SCAN": 20.85, "HSE06": 20.83, "PBEsol": 20.5}, "O 1s": {"r²SCAN": 534.74, "HSE06": 534.72, "PBEsol": 534.89}}, "standard_deviation_of_those_atoms'_levels_in_r²SCAN_eV": {"Hf": 0.04, "O": 0.27}, "electronic_permittivity_in_the_slab's_middle_in_r²SCAN": 4.5, "change_of_the_vacuum_level_from_the_clean_face's_in_r²SCAN_eV": 0.98}, "lines": [{"line": "Hf 4f7/2", "atom": "Hf1", "which_is": "Hf in HfCl4, bonded to 4 Cl, and to 2 O of the surface", "atoms_like_it_with_itself": 1, "bond_lengths_ang": {"Cl": [2.37, 2.4, 2.43, 2.52], "surface O": [2.11, 2.16]}, "height_over_the_clean_face's_outermost_heavy_atom_ang": 0.9, "binding_energy_eV": {"r²SCAN": 21.96, "HSE06": 21.98, "PBEsol": 21.52}, "shifts": [{"from": "the substrate's own line", "eV": {"r²SCAN": 1.11, "HSE06": 1.15, "PBEsol": 1.02}, "initial-state_part_in_r²SCAN_eV": 1.0, "final-state_part_in_r²SCAN_eV": 0.11}, {"from": "free HfCl4's Hf bonded to 4 Cl", "eV": {"r²SCAN": -2.31, "HSE06": -2.29, "PBEsol": -2.36}, "initial-state_part_in_r²SCAN_eV": -1.12, "final-state_part_in_r²SCAN_eV": -1.19}], "in_r²SCAN": {"bader_charge_without_and_with_the_hole_e": [2.5, 2.53], "species'_gain_of_bader_electrons_with_the_hole": 0.34, "correction_for_the_hole's_images_already_included_eV": 2.79}}, {"line": "Cl 2p3/2", "atom": "Cl2", "which_is": "Cl in HfCl4, bonded to Hf, and to Hf of the surface", "atoms_like_it_with_itself": 1, "bond_lengths_ang": {"Hf": [2.52], "surface Hf": [2.69]}, "height_over_the_clean_face's_outermost_heavy_atom_ang": 0.7, "binding_energy_eV": {"r²SCAN": 203.98, "HSE06": 204.01, "PBEsol": 203.98}, "shifts": [{"from": "free HfCl4's Cl bonded to Hf", "eV": {"r²SCAN": -2.15, "HSE06": -2.14, "PBEsol": -2.16}, "initial-state_part_in_r²SCAN_eV": -0.88, "final-state_part_in_r²SCAN_eV": -1.27}], "in_r²SCAN": {"bader_charge_without_and_with_the_hole_e": [-0.69, 0.01], "species'_gain_of_bader_electrons_with_the_hole": 0.19, "correction_for_the_hole's_images_already_included_eV": 2.72}}, {"line": "Cl 2p3/2", "atom": "Cl3", "which_is": "Cl in HfCl4, bonded to Hf", "atoms_like_it_with_itself": 2, "bond_lengths_ang": {"Hf": [2.37]}, "height_over_the_clean_face's_outermost_heavy_atom_ang": 2.9, "binding_energy_eV": {"r²SCAN": 203.2, "HSE06": 203.21, "PBEsol": 203.23}, "shifts": [{"from": "free HfCl4's Cl bonded to Hf", "eV": {"r²SCAN": -2.93, "HSE06": -2.94, "PBEsol": -2.91}, "initial-state_part_in_r²SCAN_eV": -1.9, "final-state_part_in_r²SCAN_eV": -1.03}], "in_r²SCAN": {"bader_charge_without_and_with_the_hole_e": [-0.64, 0.08], "species'_gain_of_bader_electrons_with_the_hole": 0.19, "range_of_the_like_atoms'_initial-state_shifts_from_this_one_eV": [0.0, 0.09], "correction_for_the_hole's_images_already_included_eV": 3.0}}, {"line": "Cl 2p3/2", "atom": "Cl4", "which_is": "Cl in HfCl4, bonded to Hf", "atoms_like_it_with_itself": 1, "bond_lengths_ang": {"Hf": [2.43]}, "hydrogen_bonds": ["accepted from O, 2.12 Å from the H", "accepted from O, 2.43 Å from the H"], "height_over_the_clean_face's_outermost_heavy_atom_ang": 0.9, "binding_energy_eV": {"r²SCAN": 203.6, "HSE06": 203.6, "PBEsol": 203.62}, "shifts": [{"from": "free HfCl4's Cl bonded to Hf", "eV": {"r²SCAN": -2.53, "HSE06": -2.55, "PBEsol": -2.52}, "initial-state_part_in_r²SCAN_eV": -1.31, "final-state_part_in_r²SCAN_eV": -1.22}], "in_r²SCAN": {"bader_charge_without_and_with_the_hole_e": [-0.67, 0.04], "species'_gain_of_bader_electrons_with_the_hole": 0.17, "correction_for_the_hole's_images_already_included_eV": 2.76}}, {"line": "Hf 4f7/2", "atom": "Hf5", "which_is": "surface Hf bonded to 6 O, and to Cl of the species", "atoms_like_it_with_itself": 1, "bond_lengths_ang": {"O": [1.99, 2.05, 2.12, 2.12, 2.16, 2.46], "species Cl": [2.69]}, "height_over_the_clean_face's_outermost_heavy_atom_ang": -2.0, "binding_energy_eV": {"r²SCAN": 21.2, "HSE06": 21.21, "PBEsol": 20.81}, "shifts": [{"from": "the substrate's own line", "eV": {"r²SCAN": 0.35, "HSE06": 0.38, "PBEsol": 0.31}, "initial-state_part_in_r²SCAN_eV": 0.29, "final-state_part_in_r²SCAN_eV": 0.06}], "in_r²SCAN": {"bader_charge_without_and_with_the_hole_e": [2.65, 2.78], "correction_for_the_hole's_images_already_included_eV": 2.46}}, {"line": "O 1s", "atom": "O6", "which_is": "surface O bonded to 3 Hf, and to Hf of the species", "atoms_like_it_with_itself": 1, "bond_lengths_ang": {"Hf": [2.16, 2.3, 2.46], "species Hf": [2.11]}, "height_over_the_clean_face's_outermost_heavy_atom_ang": -1.2, "binding_energy_eV": {"r²SCAN": 535.32, "HSE06": 535.33, "PBEsol": 535.41}, "shifts": [{"from": "the substrate's own line", "eV": {"r²SCAN": 0.58, "HSE06": 0.61, "PBEsol": 0.53}, "initial-state_part_in_r²SCAN_eV": 0.64, "final-state_part_in_r²SCAN_eV": -0.06}], "in_r²SCAN": {"bader_charge_without_and_with_the_hole_e": [-1.36, -0.83], "correction_for_the_hole's_images_already_included_eV": 2.55}}, {"line": "O 1s", "atom": "O7", "which_is": "surface O bonded to 2 H and Hf", "atoms_like_it_with_itself": 1, "bond_lengths_ang": {"H": [0.96, 0.99], "Hf": [2.25]}, "hydrogen_bonds": ["donated to O, 1.74 Å from the H"], "height_over_the_clean_face's_outermost_heavy_atom_ang": -0.2, "binding_energy_eV": {"r²SCAN": 538.77, "HSE06": 538.78, "PBEsol": 538.63}, "shifts": [{"from": "the substrate's own line", "eV": {"r²SCAN": 4.03, "HSE06": 4.06, "PBEsol": 3.74}, "initial-state_part_in_r²SCAN_eV": 2.13, "final-state_part_in_r²SCAN_eV": 1.9}], "in_r²SCAN": {"bader_charge_without_and_with_the_hole_e": [-1.28, -0.84], "correction_for_the_hole's_images_already_included_eV": 2.6}}, {"line": "O 1s", "atom": "O8", "which_is": "surface O bonded to H and Hf, and to Hf of the species", "atoms_like_it_with_itself": 1, "bond_lengths_ang": {"H": [0.97], "Hf": [2.22], "species Hf": [2.16]}, "hydrogen_bonds": ["accepted from O, 1.74 Å from the H"], "height_over_the_clean_face's_outermost_heavy_atom_ang": 0.0, "binding_energy_eV": {"r²SCAN": 536.81, "HSE06": 536.8, "PBEsol": 536.82}, "shifts": [{"from": "the substrate's own line", "eV": {"r²SCAN": 2.08, "HSE06": 2.08, "PBEsol": 1.93}, "initial-state_part_in_r²SCAN_eV": 1.06, "final-state_part_in_r²SCAN_eV": 1.02}], "in_r²SCAN": {"bader_charge_without_and_with_the_hole_e": [-1.34, -0.84], "correction_for_the_hole's_images_already_included_eV": 2.66}}], "agreement_of_the_functionals": {"shifts_whose_sign_they_agree_on": 9, "shifts_whose_sign_they_disagree_on": 0, "their_mean_span": "0.10 eV, or 5% of the shifts' mean size"}, "clean_face's_top_atoms'_binding_energies_in_r²SCAN_eV": ["O bonded to 2 H and Hf, 0.0 Å deep: 537.98", "Hf bonded to 6 O, 2.1 Å deep: 21.13", "O bonded to H and Hf, 0.3 Å deep: 535.97", "O bonded to H and 2 Hf, 1.0 Å deep: 536.33", "Hf bonded to 7 O, 2.6 Å deep: 21.05", "O bonded to 3 Hf, 1.7 Å deep: 534.41", "O bonded to 4 Hf, 3.0 Å deep: 535.10", "O bonded to 3 Hf, 2.3 Å deep: 534.28"], "structure": {"about": "In Å, with z along the outward normal. The atoms with lines are numbered, and the rest of the species and the slab's nearest atoms follow.", "cell_ang": [[11.87, 0.0, 0.0], [-4.945, 11.033, 0.0], [0.0, 0.0, 25.0]], "atoms": ["Hf1 0.00 0.00 0.00", "Cl2 0.92 -2.34 -0.13", "Cl3 1.18 0.28 2.04", "Cl4 -1.16 2.14 0.03", "Hf5 1.16 -2.26 -2.81", "O6 -0.14 -0.30 -2.09", "O7 4.07 -0.09 -1.06", "O8 1.66 1.09 -0.85", "Cl -2.02 -1.01 0.82", "H 4.75 0.07 -0.41", "H 1.87 1.93 -0.41", "H 3.20 0.29 -0.78", "O 2.18 -2.99 -4.36", "O 2.35 -0.60 -2.97", "O -0.59 -2.04 -3.99", "O 0.16 -4.12 -2.66", "H -2.53 1.04 -1.18", "Hf -1.79 -0.29 -3.48", "O 2.89 -3.22 -1.94", "Hf 1.26 1.27 -3.03", "Hf 4.35 -0.06 -3.30", "H -0.59 4.36 -0.77", "H -4.00 -1.55 -0.69", "H 3.22 -3.11 -1.05", "O -0.79 1.64 -3.80", "O 6.32 -0.37 -2.55", "H 1.23 -5.00 -0.70", "H -1.44 -3.65 -0.58", "O 3.27 1.80 -3.15", "O 0.83 3.25 -2.60", "O -2.98 0.51 -1.85", "H -3.50 -3.02 -0.87", "O -1.09 4.79 -1.47"]}, "run_times": ["the ground state of a slab in VASP, in PBEsol and then r²SCAN and then HSE06, with its answer to a field (149 atoms): 4,302 s on 16 vCPUs (AMD EPYC).", "a core hole of a slab in VASP, in PBEsol and then r²SCAN and then HSE06, 8 runs (149 atoms): 1,891 to 4,608 s each on 16 vCPUs (AMD EPYC, Intel Xeon)."]}